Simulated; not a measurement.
{"formula": "Sm7Rh3", "space_group": "P6_3mc", "property": "plasma frequency and Fermi velocity", "method": {"name": "r²SCAN", "program": "Our DFT code and BoltzTraP2 26.3.1", "known_error": "In our tests on 28 metals, its plasma frequencies missed the measured ones by 13% in the median and were mostly too high, most of all in the magnets Fe and FeSn, at 1.7 and 2.6 times the measured."}, "notes": ["BoltzTraP2 interpolated the bands from 600 irreducible k-points. The sums over the Fermi surface are at 300 K, without spin–orbit coupling. The plasma frequency is Drude's, unscreened. All electrons are taken to have one mean free path λ, which isn't calculated. Correlations that make electrons heavier are left out.", "These are the figures of the magnetic order that is given, and can change much with that order.", "The remaining notes are on the crystal's structure and ground state.", "Sm is calculated as trivalent, with its 4f electrons held in the core, so their moment and levels are left out. Its PAW file is pslibrary's, regenerated with an added f projector that was set by agreement with VASP."], "caution": "The crystal's structure or ground state is in some doubt; see the notes after the results.", "structure": {"cell": {"a": 9.952, "c": 6.308}, "sites": [["Sm", "2b", "1/3", "2/3", 0], ["Sm", "6c", 0.1244, 0.8756, 0.2149], ["Sm", "6c", 0.4597, 0.5403, 0.5271], ["Rh", "6c", 0.1892, 0.8108, 0.7798]], "relaxed_in": "r²SCAN", "starting_structure": "a calculated one from the Materials Project"}, "values": {"plasma_frequency_eV": 1.2, "rms_fermi_velocity_1e5_m_per_s": 1.35, "resistivity_times_mean_free_path_1e-16_ohm_m2": 50.2, "lowest_plasma_frequency_eV": 1.16, "highest_plasma_frequency_eV": 1.26, "resistivity_times_mean_free_path_along_best_axis_1e-16_ohm_m2": 46.6, "resistivity_times_mean_free_path_along_worst_axis_1e-16_ohm_m2": 52.3, "spin_polarisation_of_current_percent": 0}, "ground_state": {"method": "r²SCAN", "program": "our DFT code", "energy_above_hull_meV_per_atom": 3, "magnetic_order_without_4f_moments": "ferromagnetic", "kind_of_order_is_decided_in_this_method": false}, "notes_on_the_results": {"notes": ["The plasma frequency is 1.16 eV in the ab plane and 1.26 along c, with a root mean square of 1.20.", "The resistivity times λ is 52.3 × 10⁻¹⁶ Ω m² in the ab plane and 46.6 along c, with a harmonic mean of 50.2.", "The mean plasma frequency is 0.84 eV for the majority spin and 0.85 eV for the minority spin, which add in squares. In these sums the two spins have 0.47 and 0.34 states per eV and atom, with root-mean-square velocities of 1.25 and 1.47 × 10⁵ m/s. With one relaxation time, the current's spin polarisation is 0%.", "The remaining notes are on the crystal's structure and ground state.", "The magnetic order is undecided, since a rougher run with opposed spins, which are slight within the atomic spheres, ended near or below parallel spins and wasn't followed up. DFT often gives a metal weak moments, outside its 4f shells, that the real one lacks, so this one's may not be real. In the real crystal, ordered 4f spins can induce such weak moments, and set their order."]}, "run_times": {"this_property": ["Our DFT code, r²SCAN single point with band energies, 10 runs (20 atoms, 200 k-points, spin-polarised): from 5.5 min (bands at 25 k-points) to 11 min (bands at 320 k-points) on 16 vCPUs (AMD EPYC), summing to 80 min.", "BoltzTraP2, band interpolation and Boltzmann transport, 5 runs (20 atoms, 28 bands): from 5 s (25 irreducible k-points) to 12 s (600 irreducible k-points) on 4 vCPUs (AMD EPYC), summing to 35 s.", "Together these used 21 vCPU-hours."]}}